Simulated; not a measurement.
{"formula": "RbNaMg2P2", "space_group": "P4mm", "property": "orbital make-up of the electronic states", "method": {"name": "r²SCAN+rVV10, with Löwdin's projections of the states", "program": "our DFT code", "known_error": "In our tests on 61 crystals, our DFT code and VASP agreed within 0.05 eV on a centre and 1 point on a share nine times in ten, but another choice of orbitals often changes a share by 10 to 60% of itself, and typically moves a centre by 0.1 eV, or by 0.3 for an early metal's d and 0.7 for a metal's p."}, "notes": ["Our DFT code projects the states on free atoms' orbitals, made orthogonal by Löwdin's method, and our own script averages over energy, so counts and shares are approximate.", "A shell's centre is the mean energy of the middle 80% of its filled states, over all its element's atoms, and its marks are the means around their 10% and 90% points. Its count includes its share of the bonds, so a formally empty shell has one too.", "Energies are from the valence-band top, and states are counted down to −17 eV. A shell may have gaps between its marks, so its centre is a mean and needn't be a level. Weight in a distant band can pull a mark far out, and the centre too.", "The shares of the highest filled and the lowest empty state are means over any states that are degenerate with them. Those within 0.3 eV can differ, since a flatter band nearby can outweigh that state.", "These states are calculated without spin–orbit coupling, which would split Rb 4p.", "The remaining notes are on the crystal's structure and ground state.", "The gap in r²SCAN+rVV10 is typically 20 to 30% too narrow, by our tests."], "caution": "Some of these results are doubtful; see the notes after them.", "values": {"filled_shells": {"Rb 4p": {"electrons_per_atom": 6.0, "centre_eV": -11.27, "lower_mark_eV": -11.4, "upper_mark_eV": -11.0}, "P 3p": {"electrons_per_atom": 4.9, "centre_eV": -1.36, "lower_mark_eV": -3.0, "upper_mark_eV": -0.3}}, "shares_within_0.3_eV_of_the_valence_band_top_percent": {"P 3p": 95, "the rest": 5}, "shares_within_0.3_eV_of_the_conduction_band_bottom_percent": {"P 3p": 9, "the rest": 91}, "shares_of_the_highest_filled_state_percent": {"P 3p": 97, "the rest": 3}, "shares_of_the_lowest_empty_state_percent": {"P 3p": 3, "the rest": 97}}, "structure": {"cell": {"a": 4.368, "c": 7.762}, "sites": [["Rb", "1a", 0, 0, 0], ["Na", "1b", 0.5, 0.5, 0.3118], ["Mg", "2c", 0.5, 0, 0.6239], ["P", "1a", 0, 0, 0.4345], ["P", "1b", 0.5, 0.5, 0.8022]], "relaxed_in": "r²SCAN+rVV10", "starting_structure": "a calculated one from the Open Quantum Materials Database"}, "ground_state": {"method": "r²SCAN+rVV10", "program": "our DFT code", "energy_above_hull_meV_per_atom": 36, "magnetic_order": "none"}, "notes_on_the_results": {"notes": ["The highest energy at which Rb 4p holds most of the states is −11.07 eV, and the next band begins 1.15 eV above that.", "The rest of the states lies in shells that aren't named, such as most elements' outer s, or in no orbital, as between the atoms. At the conduction-band bottom it is so large that the named shells are a poor description. Most metals' empty p shells aren't projected on, so their neighbours' counts and shares take in part of that weight."]}, "run_times": {"this_property": ["Our DFT code, r²SCAN+rVV10 single point with density of states (6 atoms, 144 k-points, 1,183-point k-mesh for the density of states): 9 s on 16 vCPUs (Intel Xeon)."]}}